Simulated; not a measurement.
{"formula": "HfGeSe", "space_group": "P4/nmm", "property": "Bader charges", "method": {"name": "r²SCAN, with Bader's analysis of the density", "program": "our DFT code", "known_error": "In our tests on over 100 crystals, our DFT code's and VASP's mean charges of an element differed by 0.01 e in the median, and by about 0.3 e at most, in perchlorates, where our DFT code's match a calculation with all the electrons."}, "notes": ["A Bader charge is not an oxidation state: in a salt it's usually smaller, and in an alloy it also counts how the atoms share the space.", "Our own script averages the atoms' charges, and gives any maximum of the density on a bond between two like atoms of a non-metal or metalloid to those atoms.", "Electrons between the atoms, as in an electride, count as an atom's unless the density has a maximum there.", "The values leave out spin–orbit coupling."], "structure": {"origin_choice": 2, "cell": {"a": 3.701, "c": 8.251}, "sites": [["Hf", "2c", 0.25, 0.25, 0.2599], ["Ge", "2a", 0.75, 0.25, 0], ["Se", "2c", 0.25, 0.25, 0.6216]], "relaxed_in": "r²SCAN", "starting_structure": "a measured one from the Crystallography Open Database"}, "values": {"mean_charges_e": {"Hf": 1.79, "Ge": -0.66, "Se": -1.13}, "mean_basin_volumes_Å3": {"Hf": 13.6, "Ge": 18.9, "Se": 24.0}}, "ground_state": {"method": "r²SCAN", "program": "our DFT code", "energy_above_hull_meV_per_atom": 0, "magnetic_order": "none"}, "run_times": {"this_property": ["Our DFT code, r²SCAN single point with Bader charges (6 atoms, 768 k-points): 11 s on 4 vCPUs (AMD EPYC)."]}}